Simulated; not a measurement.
{"step": "CH3* → CH2* + H*", "face": "W(110)", "about": "Part of a network of reactions for the thermal atomic layer deposition of W on itself. The slab was cut from the crystal at rev-vdW-DF2's lattice (a = 3.172 Å), and is 6.7 Å thick, with its lowest 50% of atoms held. In rev-vdW-DF2's tests of this slab with Cl, CO and an adatom, a finer k-mesh than the energies' moved an energy of adsorption by up to 0.04 eV (2.1%), a wider cell (where the site was the same) by 0.010 eV (0.5%), and more held layers by 0.02 eV (0.8%), where the percentages are of those energies' mean size.", "method": "Plane-wave PAW DFT in our DFT code. rev-vdW-DF2 made the structures and vibrations, from starts that learned potentials proposed, and r²SCAN+rVV10, optB88-vdW and RPBE are single points on those structures. optB88-vdW is close kin to rev-vdW-DF2, so their agreement shows little, and RPBE has no dispersion, so it binds large fragments too weakly. A star marks what is adsorbed. Each fragment is alone in its cell on a clean face, where a film that grows is crowded and rough. Energies are electronic, with no zero-point energy unless they say so. The slab is W64, with its lowest 32 atoms held, in a cell of 1.14 nm² by 22.5 Å, with a dipole correction. Its k-mesh is 3×3 for structures and 3×3 for energies, which are extrapolated from a Gaussian smearing of 0.2 eV. Each energy had a search for lower electronic states. rev-vdW-DF2's also tested for a magnet, and the other methods have spin only where it found one. Wavenumbers are with the slab held still, so by the reduced mass the stretch of a bond to one of its atoms is too low, by up to about half where that atom is much the lighter. Reactants and products are each at their lowest found, and apart, from runs that aren't among those timed here. Atoms count as bonded within 1.22 times the sum of their covalent radii plus 0.1 Å, and hollows of different stacking aren't told apart.", "search": "The learned potential PET-MAD began 18 scans and 40 guesses with the bonds half made, and refined the lowest, which it also tried at 24 other places. Another learned potential climbed from 32 copies of the lowest tops. DFT tried 3 of the lowest paths, and a lower one may exist. Moves between sites and conformers are taken to be faster than the step. One calculator jumped between all these structures, which is the likely cause of any warning on its trajectory's energy.", "known_errors": ["Against 15 barriers of small molecules on Ru, Rh, Ir and NiAl, derived from measurements (three are those of functionals that match molecular beams, one of them RPBE), the mean absolute error was 0.41 eV (46% of the mean size) in rev-vdW-DF2, 0.50 (55%) in r²SCAN+rVV10, 0.35 (39%) in optB88-vdW and 0.16 (18%) in RPBE. On average rev-vdW-DF2 put the 7 from the gas 0.56 eV (77%) too low, the 5 splittings on the surface 0.29 eV (31%) too low and the 3 recombinations 0.28 eV (22%) too high. In rev-vdW-DF2, 29 differences between them of over 0.2 eV (0.87 on average) were 58% off, and 86% had the right sign. So rev-vdW-DF2 missed our pass mark (0.2 eV and 25%, with differences under 50% off and 85% right in sign). RPBE met it. Trends between faces are barely tested. No measured case had a halogen, a precursor or a large ligand, or was on Mo or a silicide.", "A random 162 steps were searched again on PET-MAD alone, about three times as hard and from another seed. In rev-vdW-DF2 its top was over 0.1 eV lower (about 14% of a typical barrier) in 24, and that much higher in 11. Only 10 of the lower ones were converged saddles that lead to the products, and those were at most 0.5 eV lower.", "As a test of the program alone, VASP made r²SCAN+rVV10 single points on the same structures for 1099 steps of smaller fragments without spin. Its barriers differed from our DFT code's by a mean 0.004 eV (0.6% of their mean size), and by at most 0.03."], "outcome": "The top is a saddle that was converged on DFT's forces, with a negative curvature along its mode. DFT relaxations from its two sides gave the structures before and after it. Those could stop at 0.05 eV/Å, so either may be a shelf and no true minimum.", "top_above_the_reactants_eV": {"rev-vdW-DF2": 0.58, "r²SCAN+rVV10": 0.62, "optB88-vdW": 0.6, "RPBE": 0.62, "range": "0.04 eV, 7% of their mean size (0.04 eV without RPBE)"}, "reaction_energy_eV": {"rev-vdW-DF2": -0.43, "r²SCAN+rVV10": -0.52, "optB88-vdW": -0.39, "RPBE": -0.39, "range": "0.13 eV, 30% of their mean size (0.13 eV without RPBE)", "signs": "agree"}, "rates": {"about": "By transition-state theory, at kT/h over the highest in free energy of the top and the two sides, with no tunnelling, diffusion or count of equivalent paths. Where two fragments meet, a constant is per site, and is to be multiplied by both coverages. The adsorbate's atoms vibrate harmonically on a rigid slab, with imaginary modes and those under 50 cm⁻¹ raised to that, which understates the entropy of what is loosely bound.", "°C": [200, 300, 400], "forward": {"rev-vdW-DF2_zero_point_change_to_the_top_eV": -0.15, "rev-vdW-DF2_prefactor_over_the_top_at_300_°C_per_s": "1.2e+13", "log10_rate_constant_per_s": {"rev-vdW-DF2": [8.5, 9.3, 10.0], "r²SCAN+rVV10": [8.0, 8.9, 9.6], "optB88-vdW": [8.2, 9.1, 9.7], "RPBE": [8.0, 9.0, 9.7], "range": [0.5, 0.4, 0.4], "range_without_RPBE": [0.5, 0.4, 0.4]}}, "backward": {"rev-vdW-DF2_zero_point_change_to_the_top_eV": -0.02, "rev-vdW-DF2_prefactor_over_the_top_at_300_°C_per_s": "1.6e+13", "log10_rate_constant_per_s": {"rev-vdW-DF2": [2.6, 4.5, 5.9], "r²SCAN+rVV10": [1.2, 3.4, 4.9], "optB88-vdW": [2.7, 4.6, 6.0], "RPBE": [2.6, 4.5, 5.9], "range": [1.5, 1.2, 1.1], "range_without_RPBE": [1.5, 1.2, 1.1]}}}, "in_rev-vdW-DF2": {"apart": {"CH3*": "C to 3 W", "CH2*": "C to 3 W; H to 1 W", "H*": "H to 3 W"}, "along_the_path": {"before": {"eV_against_the_top_on_the_structures_mesh": -0.58, "parting_C1–H2_Å": 1.13, "bonded": "C to 3 W"}, "top": {"eV_against_the_top_on_the_structures_mesh": 0.0, "parting_C1–H2_Å": 1.69, "bonded": "C to 3 W; H to 1 W (×2)"}, "after": {"eV_against_the_top_on_the_structures_mesh": -0.99, "parting_C1–H2_Å": 3.23, "bonded": "C to 3 W; H to 3 W; H to 1 W"}}, "at_the_top": {"bonds_to_the_slab_Å": {"C1–W(s)": [2.21, 2.24, 2.31], "H2–W(s)": [1.79], "H3–W(s)": [2.06]}, "own_bonds_Å": {"C1–H3": 1.15, "C1–H4": 1.1}, "bader_charge_e": -0.81, "bader_charges_e": {"C1": -0.72, "H2": -0.19, "H3": 0.01, "H4": 0.09}, "work_function_eV": {"clean": 5.02, "with_it": 4.79}, "d_band_centre_of_the_bonded_atoms_when_clean_eV": 0.0, "largest_move_of_a_slab_atom_Å": 0.08, "wavenumbers_cm-1": "844i 223 294 318 420 492 727 881 1349 1707 2424 2983", "structure_Å": "C1 0.00 0.00 1.55; H2 1.36 0.95 1.86; H3 -0.73 0.77 2.00; H4 0.22 -0.63 2.42; W(s) 1.54 0.91 0.08; W(s) -0.29 -1.63 0.04; W(s) -1.29 0.96 0.03"}}, "run_times": ["a search for a fragment's poses with the learned potential PET-MAD (68 atoms): 71 s on 16 vCPUs (AMD EPYC).", "a search for a step's saddles with the learned potential PET-MAD (68 atoms): 755 s on 16 vCPUs (Intel Xeon).", "rev-vdW-DF2 search for a saddle and its ends in our DFT code, with the learned potential PET-MAD choosing the steps, 2 runs (68 atoms): 1,612 to 1,810 s each on 16 vCPUs (Intel Xeon).", "rev-vdW-DF2 relaxation of a slab in our DFT code (64 atoms): 78 s on 16 vCPUs (Intel Xeon).", "rev-vdW-DF2 single point on a slab in our DFT code, with a search for lower electronic states, 3 runs (64 to 68 atoms): 35 to 644 s each on 16 vCPUs (AMD EPYC, Intel Xeon).", "r²SCAN+rVV10 single point on a slab in our DFT code, with a search for lower electronic states, 2 runs (64 to 68 atoms): 131 to 196 s each on 16 vCPUs (AMD EPYC, Intel Xeon).", "optB88-vdW single point on a slab in our DFT code, with a search for lower electronic states, 2 runs (64 to 68 atoms): 74 to 75 s each on 16 vCPUs (AMD EPYC, Intel Xeon).", "RPBE single point on a slab in our DFT code, with a search for lower electronic states, 2 runs (64 to 68 atoms): 36 to 49 s each on 16 vCPUs (AMD EPYC).", "searches for saddles and their ends with a learned potential, and not DFT (68 atoms): 15 s on one shared H100.", "rev-vdW-DF2 force constants of an adsorbate by finite differences in our DFT code (68 atoms): 1,125 s on 16 vCPUs (Intel Xeon)."]}